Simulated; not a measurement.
{"formula": "TlSbO3", "space_group": "P-31c", "property": "Mössbauer parameters", "of": {"nucleus": "121Sb"}, "method": {"name": "r²SCAN+rVV10", "program": "dft", "known_error": "In our tests its isomer shifts missed 16 measured ones by 0.5 mm/s on average, and its quadrupole couplings missed 83 measured ones of various elements, three of them Sb's, by 10% in the median."}, "notes": ["The parameters are for atoms at rest. Velocities are for the γ ray of 37.13 keV. The coupling is eQVzz, for the ground level's tabulated quadrupole moment Q of −543 mb (Stone, IAEA, INDC(NDS)-0833, 2021). A site's number counts its element's sites in the structure's order.", "The isomer shift is against InSb, from the density at the nucleus by a straight line that is fitted to the measured shifts of 16 sites. In our tests that line put InSb itself at +0.47 mm/s, and not at zero. How well it ranks similar crystals hasn't been tested.", "Spin–orbit coupling is left out, which can move the gradients at and beside Tl and Sb. In our tests it moved some heavy elements' by next to nothing, and Bi's in Bi₂Se₃ by over half.", "The remaining notes are on the crystal's structure and ground state.", "The gap in r²SCAN+rVV10 is typically 20 to 30% too narrow, by our tests."], "values": {"sites": {"Sb1": {"isomer_shift_mm_per_s": 7.76, "quadrupole_coupling_mm_per_s": -1.88, "Vzz_1e21_V_per_m2": 4.29, "asymmetry": 0, "Vzz_axis": "along c"}, "Sb2": {"isomer_shift_mm_per_s": 7.73, "quadrupole_coupling_mm_per_s": -1.77, "Vzz_1e21_V_per_m2": 4.03, "asymmetry": 0, "Vzz_axis": "along c"}}, "mean_isomer_shift_mm_per_s": 7.75}, "structure": {"cell": {"a": 5.322, "c": 14.044}, "sites": [["Tl", "4f", "1/3", "2/3", 0.5628], ["Sb", "2a", 0, 0, 0.25], ["Sb", "2c", "1/3", "2/3", 0.25], ["O", "12i", 0.0477, 0.3333, 0.1711]], "relaxed_in": "r²SCAN+rVV10", "starting_structure": "a calculated one from the Open Quantum Materials Database"}, "ground_state": {"method": "r²SCAN+rVV10", "program": "dft", "energy_above_hull_meV_per_atom": 0, "magnetic_order": "none"}, "notes_on_the_results": {"notes": ["By Löwdin's projections, Sb1's valence shell holds 1.00 s and 1.77 p electrons, of which the p orbital along the axis of Vzz holds 0.58 electrons, and the two across it 0.59 each on average; Sb2's valence shell holds 1.00 s and 1.77 p electrons, of which the p orbital along the axis of Vzz holds 0.58 electrons, and the two across it 0.59 each on average. These counts move charge from anions to cations, so they compare only between sites with like neighbours, and to about 0.03 electron. In our tests an imbalance of under 0.2 electron followed the gradient poorly. In a few test crystals an s electron was worth about −19 mm/s of shift, and a p electron +1."]}, "run_times": {"this_property": ["r²SCAN+rVV10 single point with electric field gradients (20 atoms, 147 k-points): 11 s on 16 vCPUs (AMD EPYC).", "r²SCAN+rVV10 single point (20 atoms, 147 k-points): 9 s on 16 vCPUs (AMD EPYC).", "Together these used 5.3 vCPU-minutes."]}}